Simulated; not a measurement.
{"series": "the vacancy at site 160 in a stack of amorphous HfO₂ on monolayer MoS₂, and in stacks of the same bonding, by the sheet's metal", "what_changes": "the sheet's metal", "about": "These values are gathered from the members' own records, and the series may have further members that aren't given here. A pair of members is compared in the methods that have both. The methods disagree on it if two put it in opposite orders, each by more than any stated margin, and it's otherwise too close to tell if one is within that margin. Signs are counted likewise. A percentage is null where the mean size is within the margin. Agreement between methods doesn't show that they're right.", "quantities": [{"quantity": "the formation energy of charge +2, in eV, with atoms exchanged with their elements and the Fermi level at the valence edge that each member names", "methods_and_checks": ["Plane-wave PAW DFT, with waves that fade out about a cutoff of 510 eV and end at 561, the one k-point (¼, ¼, ¼) and 0.01 eV of Gaussian smearing. The meta-GGA r²SCAN and the screened hybrid HSE06 each relaxed all the atoms, at a fixed lattice. In this stack r²SCAN has rVV10 and HSE06 has D3(BJ), and the others have no dispersion. In the model that corrects for periodic images, the sheet has its bulk crystal's permittivities over one layer's spacing, and a further 0.6 Å of vacuum, with smoothed edges, parts it from the insulator on each side. That width was fitted to the far atoms' potentials in 58 charged states of such stacks with glasses, and in five with h-BN. Each cell is a periodic stack of 200 to 350 atoms or so, and a charge's images are corrected for in a model of layered dielectrics. Each charge has the lowest form that a search found near that site with the charge kept at the defect. Where a level lies outside the stack's gap, one of its charges is only metastable, and may lie several eV over a form that gives its carrier to the bands. A layer's band edges are calculated apart, in the same functional on a k-mesh, and lined up by the potential at its inner atoms. They are the bulk material's, and lack a thin layer's confinement, though a monolayer's are those of the lone sheet. A crystal's have r²SCAN's shift from spin–orbit coupling, which nothing else has, and a glass's lie in the tails of its bands. Against 10 measured levels of dangling bonds at Si and SiC under SiO₂, HSE06 was 0.58 eV off on average (28% of the gap). That failed our check, as it did no better between like cases than predicting no change. On Si its +1/0 levels were on average 0.31 eV too low (28%), and its 0/−1 levels 0.13 eV too high (12%). On SiC those of a C adatom over a second-layer C, which may not be the measured centre, were 2.01 eV too high (62%). Against 46 measured levels of main-group defects in bulk crystals, placed in the middle of such stacks' channels, HSE06 gave a value for 43, and was 0.13 eV off on average (7% of the gap). That missed our marks, but beat predicting no change between like cases. Against 24 measured levels of transition metals placed likewise, HSE06 was 0.18 eV off on average (13% of the gap). That passed our check. Against 9 measured levels in insulators, which are less surely assigned, HSE06 gave a value for 7, and was 0.54 eV off on average (8% of the insulator's calculated gap), mostly too low. That missed our marks, but beat predicting no change between like cases. Against 36 measured valence offsets at insulators, HSE06 was 0.73 eV off on average (36% of their size), mostly too low. That missed our marks, but beat predicting no change between like cases. HSE06's isotropic hyperfine couplings were a median of 22% from 9 measured ones. That missed our marks, but beat predicting no change between like cases. No vacancy was annealed. An ionic glass can close up around an ionised one, so charge +2 may reach lower forms, which would raise its levels. In two bulk cells of amorphous IGZO, anneals gained 0.5 to 0.9 eV, though much of that may have been the glass's own ageing."], "members": [{"member": "Mo: a vacancy of O, 1.1 Å into the amorphous HfO₂ from interface 1, monolayer MoS₂ under amorphous HfO₂ (at O160, which was bonded to two Hf), from the valence edge of monolayer MoS₂", "note": "In HSE06's charge +2 every held start rebonded, so that the defect left the site at which it was made, or spread into the glass. A level to a charge that stayed includes that rearrangement, which needn't be undone when the carrier returns. In HSE06's charge 0 a neighbouring S has moved into the vacant site and left its own, which makes another defect. So a level between such a charge and another joins two different defects. In HSE06's charge 0 the whole sheet has slid along the film, as only so small a cell allows. That is in its energy. In HSE06's charge 0 the atoms that have moved or rebonded reach nearly or right across the cell, so that form may need its own periodic images. ", "HSE06": -0.86, "HISS": -1.16, "r²SCAN": 0.07}, {"member": "W: a vacancy of O, 1.1 Å into the amorphous HfO₂ from interface 1, monolayer WS₂ under amorphous HfO₂ (at O160, which was bonded to two Hf), from the valence edge of monolayer WS₂", "note": "In HSE06's charge +2 every held start rebonded, so that the defect left the site at which it was made, or spread into the glass. A level to a charge that stayed includes that rearrangement, which needn't be undone when the carrier returns.", "HSE06": 0.01, "HISS": -0.25, "r²SCAN": 0.8}], "agreement": {"margin": 0.05, "all methods": {"on_each_member's_sign": {"agree": 0, "disagree": 2}, "on_each_pair's_order": {"agree": 1, "disagree": 0}}, "HISS against HSE06": {"on_each_member's_sign": {"agree": 1, "disagree": 0, "too_close_to_tell": 1}, "on_each_pair's_order": {"agree": 1, "disagree": 0}, "mean_difference": -0.28, "mean_absolute_difference_as_percent_of_the_mean_size": 64.4, "mean_absolute_difference_in_changes_between_members_as_percent_of_their_mean_size": 4.6}, "r²SCAN against HSE06": {"on_each_member's_sign": {"agree": 0, "disagree": 1, "too_close_to_tell": 1}, "on_each_pair's_order": {"agree": 1, "disagree": 0}, "mean_difference": 0.86, "mean_absolute_difference_as_percent_of_the_mean_size": 197.7, "mean_absolute_difference_in_changes_between_members_as_percent_of_their_mean_size": 16.1}}}]}